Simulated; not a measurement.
{"formula": "Na3TlF6", "space_group": "R-3", "property": "effective masses", "method": {"name": "r²SCAN without spin–orbit coupling or phonons, as the bare bands' conductivity masses, averaged over each edge's carriers at 300 K", "program": "The DFT code and BoltzTraP2 26.3.1", "known_error": "We have no test on bands as narrow as its holes', whose masses depend strongly on the functional, and whose real carriers often hop as small polarons, while in our tests the electrons' masses of 12 semiconductors were 8% off HSE06's."}, "notes": ["A carrier's mass is the harmonic mean over directions.", "The distance to the next band is the least at one k-point, among the states within 0.1 eV of the edge.", "Coordinates of k are in the reciprocal axes of the conventional cell.", "The remaining notes are on the crystal's structure and ground state.", "The gap of a halide in r²SCAN is typically 25 to 35% too narrow, by our tests."], "values": {"electron_mass_mₑ": 0.85, "electron_masses_by_direction_mₑ": {"in the ab plane": 0.93, "along c": 0.73}, "electron_density_of_states_mass_mₑ": 0.83, "effective_density_of_conduction_states_at_300_K_per_cm3": 1.9e+19, "conduction_bottom_at": "Γ", "distance_to_the_next_conduction_band_eV": 4.96, "hole_mass_mₑ": 14, "hole_masses_by_direction_mₑ": {"in the ab plane": 30, "along c": 6.8}, "hole_density_of_states_mass_mₑ": 23, "effective_density_of_valence_states_at_300_K_per_cm3": 2.8e+21, "valence_top_at": "zone-boundary point k = (0.5, 0, 0.5)", "distance_to_the_next_valence_band_eV": 0.0}, "structure": {"cell": {"a": 5.757, "c": 15.432}, "sites": [["Na", "3a", 0, 0, 0], ["Na", "6c", 0, 0, 0.2948], ["Tl", "3b", 0, 0, 0.5], ["F", "18f", 0.0319, 0.3892, 0.2569]], "relaxed_in": "r²SCAN", "starting_structure": "a calculated one from the Open Quantum Materials Database"}, "ground_state": {"method": "r²SCAN", "program": "dft", "energy_above_hull_meV_per_atom": 13, "magnetic_order": "none"}, "notes_on_the_results": {"notes": ["The remaining notes are on the crystal's structure and ground state.", "Another structure of this formula, one built by analogy with a form of Na₃AlF₆, in space group P2_1/c, lies 6 meV per atom below the crystal."]}, "run_times": {"this_property": ["r²SCAN single point with band energies (10 atoms, 4×4×4 k-mesh, bands at 60 k-points): 12 s on 4 vCPUs (Intel Xeon).", "r²SCAN single point with band energies, 4 runs (10 atoms, 4×4×4 k-mesh): from 4 s to 7 s (both of those: bands at 320 k-points) on 16 vCPUs, summing to 22 s.", "BoltzTraP2, band interpolation and Boltzmann transport (10 atoms, 5 bands, 503 irreducible k-points): 7 s on 4 vCPUs (Intel Xeon).", "Together these used 7.1 vCPU-minutes."]}}